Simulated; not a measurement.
{"formula": "NiP2O7", "space_group": "P2_1", "property": "refractive index and optical absorption", "method": {"name": "r²SCAN+U by independent particles, moved to HSE06's gap, without excitons, local fields, phonons or spin–orbit coupling", "program": "dft"}, "notes": ["The onsets share the error of HSE06's gap. In our tests on eight compounds of Cr, Fe, Co or Ni without moments, HSE06's gap was always wider than the measured one, by 0.5 to 2.3 eV, about as much as it lay above plain r²SCAN's.", "Coordinates of k are in the reciprocal axes of the conventional cell.", "The remaining notes are on the crystal's structure and ground state.", "In a compound of low-spin Fe, Co or Ni without moments, the gap in r²SCAN+U can be too wide as well as too narrow."], "caution": "Some of these results are doubtful; see the notes after them.", "structure": {"cell": {"a": 4.621, "b": 7.582, "c": 6.729, "beta": 105.83}, "sites": [["Ni", "2a", 0.2213, 0, 0.2282], ["P", "2a", 0.2255, 0.7323, 0.6005], ["P", "2a", 0.3892, 0.3213, 0.008], ["O", "2a", -0.0584, 0.6932, 0.6678], ["O", "2a", 0.1497, 0.4623, 0.9625], ["O", "2a", 0.1103, 0.8353, 0.4013], ["O", "2a", 0.2825, 0.1308, 0.0108], ["O", "2a", 0.4238, 0.8679, 0.7619], ["O", "2a", 0.4122, 0.5672, 0.5885], ["O", "2a", 0.4019, 0.8119, 0.1335]], "relaxed_in": "r²SCAN+U (U = 2.4 eV on Ni)", "starting_structure": "a calculated one from the Alexandria database"}, "values": {"refractive_index_at_long_wavelengths": 2.35, "electronic_permittivity": 5.52, "refractive_index_at_589_nm": 3.16, "refractive_index_at_589_nm_by_polarisation": {"at 53° from c": 2.5, "along b": 3.27, "at 37° from a": 3.62}, "birefringence_at_long_wavelengths": 0.395, "birefringence_at_589_nm": 1.115, "abbe_number": null, "onset_of_direct_absorption_at_1_per_μm_eV": 2.07, "onset_above_band_gap_eV": 0.04, "onset_of_direct_absorption_at_10_per_μm_eV": 2.27, "direct_absorption_at_589_nm_per_μm": 2.1, "efficiency_of_an_ideal_solar_cell_0.5_μm_thick_by_direct_absorption_percent": 20.7}, "ground_state": {"method": "r²SCAN+U", "program": "dft", "energy_above_hull_meV_per_atom": 193, "magnetic_order": "none"}, "notes_on_the_results": {"notes": ["The shift to HSE06's gap, of 1.07 eV, is probably set by d or f levels. It would then be false for the other transitions, and this spectrum far from the real one.", "Every transition is moved up by 1.07 eV, which makes the least direct gap 2.06 eV, as in HSE06. The band gap in HSE06 is 2.03 eV, and without phonons nothing is absorbed between the two.", "The transition across r²SCAN+U's least direct gap, at a point near k = (0.18, 0, 0.16), is weak: its Kane energy 2|p|²/m is 0.08 eV, as a mean over polarisations. No transition at that point up to 3.0 eV higher has a mean Kane energy of 1 eV.", "Some polarisation reaches 1 per μm at 2.06 eV, and at 2.23 eV all of them do, a spread of 0.17 eV. The first polarisation lies at 33° from c and the last at 53° from a, 86° apart.", "Up to 9 eV, the mean ε₂, smoothed by 0.1 eV, has peaks of 8.2 at 2.9 eV, 1.2 at 6.7 eV and 1.1 at 7.9 eV.", "Light of 589 nm lies above the direct gap, so the index there is the real part of a complex one, which we haven't tested and which can change fast with the wavelength. The mean index doesn't rise from 656 nm to 486, where it is 2.81 and 2.76, so it has no Abbe number.", "Sunlight (AM1.5G) offers 13.9 mA/cm² above the band gap of 2.03 eV, of which a film 500 nm thick on a mirror, with no reflection at its front, absorbs 13.0. With only the radiative loss of a perfect absorber with that gap, a film's efficiency would be 20.7%. That is as uncertain as the absorption near the edge.", "The shift exceeds the gap that it corrects, so the strength of the absorption near the edge is uncertain.", "If this gap lies between the filled and the empty d levels of Ni, HSE06 may overstate it, since in pyrite it sets such levels over 1 eV farther apart than GW does (Zhang and Jiang, 2021, Front. Chem. 9, 747972). The onsets would then be too high, and the index too low.", "The remaining notes are on the crystal's structure and ground state.", "The crystal's relaxation moved far from the starting structure."], "on_the_method": {"known_error": "In our test on pyrite, in which so large a shift was set by d levels, this method put the edge of absorption over 1 eV too high."}}, "run_times": {"this_property": ["HSE06 single point with band energies (20 atoms, 72 k-points, bands at 8 k-points): 38 s on 16 vCPUs (AMD EPYC).", "r²SCAN+U single point with independent-particle optics (20 atoms, 192 k-points, 96-point k-mesh for the optics, 133 bands, k·p interpolation between the k-points): 42 s on 16 vCPUs (AMD EPYC).", "r²SCAN+U single point with independent-particle optics (20 atoms, 192 k-points, 1 k-point for the optics, 35 empty bands): 34 s on 16 vCPUs (AMD EPYC).", "Together these used 30 vCPU-minutes."]}}